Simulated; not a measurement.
{"material": "amorphous Si₃₄Ga₂₀Te₃₀Se₁₆", "nominal_atomic_percent": {"Ga": 20.0, "Se": 16.0, "Si": 34.0, "Te": 30.0}, "how_its_cells_were_made": "A learned potential (a NEP) cooled 6 melts of about 100 atoms (starting temperature 1200 K) at 0.7 K/ps, under 0.3 GPa, and another, PET-MAD, annealed them. VASP, in r²SCAN+rVV10 without spin, then relaxed each glass's atoms and volume at 0 K. The melts were cooled under a load, which was chosen to bring six trial glasses near their measured densities. So fast a quench leaves more disorder than a real glass has, and the composition may really crystallise or unmix.", "cell": "Number 5 of 6. One cell's values scatter about the glass's.", "atoms_in_the_cell": {"Ga": 20, "Se": 16, "Si": 34, "Te": 30}, "structure": {"method": "A learned potential's quench, last relaxed in r²SCAN+rVV10 by our DFT code.", "cubic_cell_side_angstrom": 14.218, "positions_angstrom": {"Ga": [[12.97, 3.26, 13.81], [13.22, 10.6, 8.69], [6.7, 8.85, 10.27], [2.63, 12.02, 0.35], [9.42, 2.61, 9.12], [3.91, 1.8, 11.72], [8.72, 9.06, 5.09], [3.26, 13.46, 3.84], [12.93, 0.37, 8.92], [6.93, 13.01, 5.06], [9.05, 9.18, 13.91], [4.01, 5.96, 10.98], [5.15, 12.54, 11.24], [1.72, 11.04, 11.29], [12.15, 5.74, 10.1], [9.15, 11.46, 8.59], [13.93, 5.21, 3.39], [9.75, 0.72, 6.18], [9.22, 5.2, 13.87], [13.16, 10.52, 13.76]], "Se": [[11.0, 0.54, 1.74], [1.22, 7.69, 9.25], [10.33, 4.15, 10.76], [13.98, 12.44, 12.38], [10.14, 8.59, 11.63], [4.73, 4.08, 12.4], [3.53, 10.72, 12.81], [6.99, 10.6, 4.25], [6.65, 7.62, 1.85], [10.14, 5.58, 4.15], [12.23, 1.59, 12.21], [10.77, 11.03, 14.17], [4.44, 5.25, 8.55], [7.64, 13.82, 2.9], [1.2, 3.39, 13.58], [2.22, 5.14, 2.53]], "Si": [[7.82, 3.56, 7.56], [7.52, 1.93, 12.38], [5.72, 6.83, 7.37], [10.43, 7.24, 2.6], [1.15, 12.75, 4.67], [13.97, 12.68, 2.81], [8.76, 7.13, 0.97], [0.34, 0.36, 1.51], [8.44, 5.37, 11.6], [1.62, 6.15, 10.91], [0.91, 11.84, 7.77], [6.44, 6.02, 3.48], [14.0, 1.68, 10.82], [11.89, 9.22, 7.21], [9.55, 9.46, 7.31], [13.56, 8.6, 12.38], [0.2, 9.43, 10.41], [10.36, 11.17, 2.25], [8.21, 6.6, 4.92], [1.61, 1.48, 12.36], [6.71, 3.81, 11.22], [5.95, 3.41, 9.0], [9.36, 7.32, 8.25], [1.16, 13.76, 13.7], [12.85, 1.94, 1.67], [2.57, 5.48, 4.84], [3.47, 3.24, 3.16], [11.65, 12.96, 3.01], [8.03, 11.64, 2.38], [11.66, 5.32, 13.73], [11.91, 7.03, 12.11], [10.59, 9.3, 3.61], [7.86, 5.88, 7.11], [8.57, 7.35, 10.39]], "Te": [[4.58, 7.15, 4.94], [0.55, 14.17, 6.79], [5.8, 3.76, 2.33], [7.05, 10.86, 0.19], [12.7, 6.72, 1.49], [11.51, 2.18, 7.62], [11.74, 6.57, 7.61], [7.91, 13.52, 7.51], [5.63, 0.51, 13.3], [2.85, 1.11, 1.9], [11.1, 12.86, 5.44], [13.07, 2.89, 4.01], [7.79, 11.17, 10.84], [11.54, 12.39, 9.69], [4.17, 11.59, 2.35], [0.16, 4.19, 9.81], [8.1, 2.52, 5.26], [0.52, 6.75, 5.37], [1.93, 10.61, 5.78], [5.41, 7.72, 12.23], [8.67, 2.73, 0.27], [0.49, 10.53, 1.63], [5.36, 9.18, 8.04], [2.74, 12.5, 9.41], [12.77, 9.49, 4.84], [1.2, 7.08, 13.2], [8.81, 0.61, 10.69], [3.24, 3.18, 5.66], [4.41, 1.47, 9.16], [4.69, 14.05, 5.84]]}}, "density": {"method": "The volume that VASP's r²SCAN+rVV10 gave after the learned potential's quench.", "known_error": "It was about 4% under the measured density in 32 chalcogenide glasses and films.", "g_per_cm3": 4.3}, "thermal_conductivity": {"method": "Calculated by the harmonic theory of Allen and Feldman, in r²SCAN+rVV10 without spin, by our plane-wave PAW DFT code. That relaxed the cell's atoms again at its volume, to 0.003 eV/Å, and found its force constants by perturbation theory, at 420 eV and Γ. They were interpolated to 4×4×4 wavevectors, with the long-ranged forces of the Born charges. A mode's diffusivity sums its couplings to the others by the heat flux, and we gave that sum's delta function a Gaussian's standard deviation of 0.48 meV, which is four spacings of the lower half of the modes. The modes have Bose–Einstein statistics, and the structure is frozen at every temperature. Anharmonicity, the long free paths of sound waves, any electrons' heat and a film's interfaces are left out.", "known_error": "It usually reads low, and it failed its check on changes. For about 35 chalcogenide glasses and films at room temperature, it gave a median of about 0.75 of the measured value, and 0.6 to 1.15 for eight in ten. Most bulk selenides read about 0.7, as did Ge₂Sb₂Te₅, the best-measured film, while one laboratory's films and two Te-rich glasses mostly read high. It followed the changes among bulk Ge–Ga–Se glasses, but among like tellurides it did worse than assuming none. Other temperatures are unchecked, and many such glasses soften or crystallise below 600 K.", "at_300_k_w_per_m_k": 0.169, "along_x_y_and_z_at_300_k_w_per_m_k": [0.174, 0.161, 0.171], "by_temperature_w_per_m_k": {"100 K": 0.147, "150 K": 0.159, "200 K": 0.164, "250 K": 0.167, "300 K": 0.169, "400 K": 0.17, "500 K": 0.171, "600 K": 0.172}}, "dielectric_response": {"method": "Perturbation theory in r²SCAN+rVV10 by our DFT code, on one shifted k-point, with the ions' part from the harmonic modes at Γ. One soft mode can dominate that part in a cell.", "known_error": "These weren't checked against measurements, and defect levels in a quenched cell's gap can inflate them. In 99 chalcogenide cells the electronic constant was a median 6% above that of a method in VASP, and the static one 9%. In this cell, the program warned that the k-points may be too few for this response.", "electronic_dielectric_constant": 10.2, "static_dielectric_constant": 13.2, "mean_born_charges_e": {"Ga": 1.99, "Se": -1.74, "Si": 0.88, "Te": -1.39}}, "run_times": ["r²SCAN+rVV10 relaxation, perturbation theory with a field and Allen–Feldman sums in our DFT code (100 atoms): 2,626 s on 16 vCPUs (AMD EPYC)."]}